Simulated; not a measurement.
{"formula": "Sr3UN4", "space_group": "P2/c", "property": "effective masses", "method": {"name": "r²SCAN without spin–orbit coupling or phonons, as the bare bands' conductivity masses, averaged over each edge's carriers at 300 K", "program": "The DFT code and BoltzTraP2 26.3.1"}, "notes": ["A carrier's mass is the harmonic mean over directions.", "The distance to the next band is the least at one k-point, among the states within 0.1 eV of the edge.", "A density-of-states mass gives the effective density of states at 300 K, and can lie under the conductivity mass where a band isn't parabolic.", "In reality an actinide's 5f bands are much changed by spin–orbit coupling and by correlation, which are left out, so the figures for any edge that is made of them are only a rough guide.", "Coordinates of k are in the reciprocal axes of the conventional cell.", "The remaining notes are on the crystal's structure and ground state.", "In our tests against measurement, r²SCAN bound U₂N₃ too strongly, by 0.12 to 0.15 eV per atom, though it had UN's formation energy right.", "The gap in r²SCAN is typically 20 to 30% too narrow, by our tests.", "With spin–orbit coupling a gap in r²SCAN is usually too narrow, so it needn't be nearer the real one than the gap without."], "caution": "Some of these results are doubtful; see the notes after them.", "structure": {"cell": {"a": 6.409, "b": 7.285, "c": 6.302, "beta": 110.48}, "sites": [["Sr", "2e", 0, 0.1211, 0.25], ["Sr", "2e", 0, 0.6276, 0.25], ["Sr", "2f", 0.5, 0.3771, 0.25], ["U", "2f", 0.5, 0.8782, 0.25], ["N", "4g", 0.277, 0.3302, 0.5495], ["N", "4g", 0.3073, 0.0939, 0.0037]], "relaxed_in": "r²SCAN", "starting_structure": "a calculated one from the Alexandria database"}, "values": {"electron_mass_mₑ": 8.9, "electron_masses_by_direction_mₑ": {"at 10° from c": 6.8, "at 10° from the normal to the bc plane": 8.8, "along b": 13}, "electron_density_of_states_mass_mₑ": 6.8, "effective_density_of_conduction_states_at_300_K_per_cm3": 4.5e+20, "conduction_bottom_at": "zone-boundary point k = (0.5, 0.5, 0)", "distance_to_the_next_conduction_band_eV": 0.11, "hole_mass_mₑ": 1.9, "hole_masses_by_direction_mₑ": {"at 3° from [101]": 1.4, "along b": 1.5, "at 2° from [10−1]": 6.8}, "hole_density_of_states_mass_mₑ": 4.4, "effective_density_of_valence_states_at_300_K_per_cm3": 2.3e+20, "valence_top_at": "zone-boundary point k = (0.5, 0, −0.5)", "distance_to_the_next_valence_band_eV": 0.0}, "ground_state": {"method": "r²SCAN", "program": "dft", "energy_above_hull_meV_per_atom": 0, "magnetic_order": "none"}, "notes_on_the_results": {"notes": ["Two bands meet at the valence top, to within 5 meV.", "HSE06 puts the conduction bottom near k = (0.2, 0, −0.2), so the electrons' masses may differ from these.", "HSE06 puts the valence top near k = (0.5, 0.42, 0), so the holes' masses may differ from these."], "on_the_method": {"known_error": "We have no test on bands as narrow as its electrons', whose masses depend strongly on the functional, and whose real carriers often hop as small polarons."}}, "run_times": {"this_property": ["r²SCAN single point with band energies, 6 runs (16 atoms, 40 k-points): from 10 s (bands at 258 k-points) to 47 s (bands at 320 k-points) on 16 vCPUs, summing to 1.9 min.", "r²SCAN single point with band energies (16 atoms, 40 k-points, bands at 1 k-point): 14 s on 4 vCPUs (Intel Xeon).", "BoltzTraP2, band interpolation and Boltzmann transport (16 atoms, 10 bands, 739 irreducible k-points): 25 s on 4 vCPUs (AMD EPYC).", "Together these used 33 vCPU-minutes."]}}